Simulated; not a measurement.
{"formula": "RbScHBP2O9", "space_group": "P-1", "property": "band gap", "method": {"name": "HSE06, without phonons or spin–orbit coupling, but for the values that name the coupling", "program": "dft"}, "notes": ["HSE06's band edges were sought on its k-mesh, at points where the ground state's bands lie at or near their edges, and where its own levels pointed to a narrower gap. So a place that symmetry doesn't fix is usually taken from those bands, and is only rough.", "Coordinates of k are in the reciprocal axes of the conventional cell."], "values": {"band_gap_eV": 7.07, "gap_type": "indirect, but nearly direct", "valence_top_at": "zone-boundary point k = (0, 0.5, 0)", "conduction_bottom_at": "near k = (0.24, −0.27, 0.05)", "least_direct_gap_eV": 7.08, "least_direct_gap_at": "zone-boundary point k = (0, 0.5, 0)", "band_gap_with_spin_orbit_eV": 7.06}, "structure": {"cell": {"a": 5.34, "b": 8.437, "c": 8.39, "alpha": 87.62, "beta": 80.13, "gamma": 86.71}, "sites": [["Rb", "2i", 0.2231, 0.324, 0.1215], ["Sc", "2i", 0.2178, 0.8072, 0.2005], ["H", "2i", 0.0928, 0.8713, 0.5213], ["B", "2i", 0.3862, 0.7248, 0.5633], ["P", "2i", 0.2883, 0.9403, 0.8049], ["P", "2i", 0.3103, 0.4187, 0.6969], ["O", "2i", 0.042, 0.9987, 0.7445], ["O", "2i", 0.0664, 0.3556, 0.7912], ["O", "2i", 0.2151, 0.799, 0.4589], ["O", "2i", 0.2241, 0.8289, 0.954], ["O", "2i", 0.2486, 0.5982, 0.6649], ["O", "2i", 0.3777, 0.338, 0.531], ["O", "2i", 0.4488, 0.0733, 0.8381], ["O", "2i", 0.458, 0.8415, 0.6686], ["O", "2i", 0.468, 0.6029, 0.2101]], "relaxed_in": "r²SCAN", "starting_structure": "a measured one from the Crystallography Open Database"}, "ground_state": {"method": "r²SCAN", "program": "dft", "energy_above_hull_meV_per_atom": 0, "band_gap_eV": 5.55, "magnetic_order": "none"}, "notes_on_the_results": {"notes": ["The gap with spin–orbit coupling is HSE06's, less the 0.01 eV that the coupling takes from the gap in r²SCAN on this structure."], "on_the_method": {"known_error": "In our tests on 19 crystals other than halides to which it gave over 6 eV, HSE06 missed the measured gap, mostly an edge of absorption, by 0.65 eV on average, and was usually too narrow."}}, "run_times": {"this_property": ["HSE06 single point with band energies (30 atoms, 18 k-points, bands at 7 k-points): 41 s on 16 vCPUs (AMD EPYC).", "r²SCAN+SOC single point with band energies (30 atoms, 32 k-points, with a search for the band edges over many further k-points): 36 s on 16 vCPUs (AMD EPYC).", "Together these used 21 vCPU-minutes.", "Of these, the runs added for a study of the band edges with spin–orbit coupling (methods run: r²SCAN+SOC) used 9.6 vCPU-minutes.", "A calculation may also rest on runs that weren't added for it."]}}